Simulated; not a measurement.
{"formula": "Y2(CN2)3", "space_group": "R-3c", "property": "effective masses", "method": {"name": "r²SCAN without spin–orbit coupling or phonons, as the bare bands' conductivity masses, averaged over each edge's carriers at 300 K", "program": "The DFT code and BoltzTraP2 26.3.1", "known_error": "In our tests against HSE06 with spin–orbit coupling, r²SCAN's mean masses were 8% off for the electrons of 12 semiconductors and 13% off for the holes of nine, which were mostly too light."}, "notes": ["A carrier's mass is the harmonic mean over directions.", "The distance to the next band is the least at one k-point, among the states within 0.1 eV of the edge.", "Coordinates of k are in the reciprocal axes of the conventional cell.", "The remaining notes are on the crystal's structure and ground state.", "The gap in r²SCAN is typically 20 to 30% too narrow, by our tests."], "structure": {"cell": {"a": 6.451, "c": 29.738}, "sites": [["Y", "12c", 0, 0, 0.1635], ["C", "18e", 0.2926, 0, 0.25], ["N", "36f", 0.0065, 0.4143, 0.9553]], "relaxed_in": "r²SCAN", "starting_structure": "a calculated one from the Materials Project"}, "values": {"electron_mass_mₑ": 1.7, "electron_masses_by_direction_mₑ": {"in the ab plane": 2.5, "along c": 1.0}, "electron_density_of_states_mass_mₑ": 5.2, "effective_density_of_conduction_states_at_300_K_per_cm3": 3e+20, "conduction_bottom_at": "near k = (0.21, 0, 0.5)", "distance_to_the_next_conduction_band_eV": 0.0, "hole_mass_mₑ": 2.9, "hole_masses_by_direction_mₑ": {"in the ab plane": 3.7, "along c": 2.1}, "hole_density_of_states_mass_mₑ": 12, "effective_density_of_valence_states_at_300_K_per_cm3": 1.1e+21, "valence_top_at": "near k = (0.14, 0.43, 1)", "distance_to_the_next_valence_band_eV": 0.0}, "ground_state": {"method": "r²SCAN", "program": "dft", "energy_above_hull_meV_per_atom": 7, "magnetic_order": "none"}, "notes_on_the_results": {"notes": ["The remaining notes are on the crystal's structure and ground state.", "The crystal lies 7 meV per atom above another structure of this formula, one built by analogy with a form of Tm₂C₃N₆, in space group C2/m."]}, "run_times": {"this_property": ["r²SCAN single point with band energies, 6 runs (22 atoms, 36 k-points): from 7 s (bands at 28 k-points) to 25 s (bands at 320 k-points) on 16 vCPUs (AMD EPYC), summing to 1.8 min.", "r²SCAN single point with band energies (22 atoms, 36 k-points, bands at 2 k-points): 6 s on 4 vCPUs (AMD EPYC).", "BoltzTraP2, band interpolation and Boltzmann transport (22 atoms, 11 bands, 696 irreducible k-points): 20 s on 4 vCPUs (AMD EPYC).", "Together these used 31 vCPU-minutes."]}}